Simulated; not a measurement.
{"series": "dissociative adsorption, as the top layers change (reaction: Si₂H₆(g) → Si₂H₅* + H*; crystal: Si; face: (001)-2×1; cover of the other sites: none; site: the two atoms of one dimer)", "what_changes": "the top layers", "about": "These values are gathered from the members' own records, and the series may have further members that aren't given here. A pair of members is compared in the methods that have both. The methods disagree on it if two put it in opposite orders, each by more than any stated margin, and it's otherwise too close to tell if one is within that margin. Signs are counted likewise. A percentage is null where the mean size is within the margin. Agreement between methods doesn't show that they're right.", "quantities": [{"quantity": "the barrier from the lowest earlier minimum on the surface to the saddle, in eV", "methods_and_checks": ["Plane-wave PAW DFT on slabs in the DFT code, with no zero-point terms. A learned potential proposed the structures, r²SCAN+rVV10 converged them, and any other method is a single point on those. This sort of step missed our check against measurements. Against 3 measured activation energies of hydrides' and HCl's sticking on Si(001) and Ge(001), with zero-point terms added and the lowest of our mechanisms for each, r²SCAN+rVV10 was off by 0.33 eV on average (98% of their mean size), and too low in each. On the same structures the error was 0.26 eV (77%) in HSE06-D3(BJ), 0.21 eV (62%) in rev-vdW-DF2, 0.19 eV (57%) in RPBE. An apparent activation energy of sticking is only a rough measure of the saddle's energy from the gas. RPBE has no dispersion term, so can put a state that dispersion binds, as it does a large adsorbed molecule, far too high. The methods' agreement is therefore also counted without it."], "members": [{"member": "the crystal's own, at the two atoms of one dimer (bare Si and bare Si)", "r²SCAN+rVV10": 0.17, "HSE06-D3(BJ)": 0.23, "rev-vdW-DF2": 0.26, "RPBE": 0.18}, {"member": "with its top layer of Ge, at the two atoms of one dimer (bare Ge and bare Ge)", "r²SCAN+rVV10": 0.5, "HSE06-D3(BJ)": 0.58, "rev-vdW-DF2": 0.61, "RPBE": 0.54}, {"member": "with its top three layers of Ge, at the two atoms of one dimer (bare Ge and bare Ge)", "r²SCAN+rVV10": 0.54, "HSE06-D3(BJ)": 0.59, "rev-vdW-DF2": 0.63, "RPBE": 0.62}, {"member": "with its top two layers of Ge, at the two atoms of one dimer (bare Ge and bare Ge)", "r²SCAN+rVV10": 0.54, "HSE06-D3(BJ)": 0.59, "rev-vdW-DF2": 0.63, "RPBE": 0.62}], "agreement": {"margin": 0.03, "all methods but RPBE": {"on_each_member's_sign": {"agree": 4, "disagree": 0}, "on_each_pair's_order": {"agree": 3, "disagree": 0, "too_close_to_tell": 3}}, "all methods": {"on_each_member's_sign": {"agree": 4, "disagree": 0}, "on_each_pair's_order": {"agree": 3, "disagree": 0, "too_close_to_tell": 3}}, "HSE06-D3(BJ) against r²SCAN+rVV10": {"on_each_member's_sign": {"agree": 4, "disagree": 0}, "on_each_pair's_order": {"agree": 3, "disagree": 0, "too_close_to_tell": 3}, "mean_difference": 0.06, "mean_absolute_difference_as_percent_of_the_mean_size": 13.7, "mean_absolute_difference_in_changes_between_members_as_percent_of_their_mean_size": 8.7}, "rev-vdW-DF2 against r²SCAN+rVV10": {"on_each_member's_sign": {"agree": 4, "disagree": 0}, "on_each_pair's_order": {"agree": 3, "disagree": 0, "too_close_to_tell": 3}, "mean_difference": 0.095, "mean_absolute_difference_as_percent_of_the_mean_size": 21.7, "mean_absolute_difference_in_changes_between_members_as_percent_of_their_mean_size": 5.2}, "RPBE against r²SCAN+rVV10": {"on_each_member's_sign": {"agree": 4, "disagree": 0}, "on_each_pair's_order": {"agree": 5, "disagree": 0, "too_close_to_tell": 1}, "mean_difference": 0.0525, "mean_absolute_difference_as_percent_of_the_mean_size": 12.0, "mean_absolute_difference_in_changes_between_members_as_percent_of_their_mean_size": 21.7}}}, {"quantity": "the largest rise on the whole way from the reactants to the products, any desorption included, in eV", "methods_and_checks": ["Plane-wave PAW DFT on slabs in the DFT code, with no zero-point terms. A learned potential proposed the structures, r²SCAN+rVV10 converged them, and any other method is a single point on those. This sort of step missed our check against measurements. Against 3 measured activation energies of hydrides' and HCl's sticking on Si(001) and Ge(001), with zero-point terms added and the lowest of our mechanisms for each, r²SCAN+rVV10 was off by 0.33 eV on average (98% of their mean size), and too low in each. On the same structures the error was 0.26 eV (77%) in HSE06-D3(BJ), 0.21 eV (62%) in rev-vdW-DF2, 0.19 eV (57%) in RPBE. An apparent activation energy of sticking is only a rough measure of the saddle's energy from the gas. RPBE has no dispersion term, so can put a state that dispersion binds, as it does a large adsorbed molecule, far too high. The methods' agreement is therefore also counted without it."], "members": [{"member": "the crystal's own, at the two atoms of one dimer (bare Si and bare Si)", "r²SCAN+rVV10": 0.17, "HSE06-D3(BJ)": 0.23, "rev-vdW-DF2": 0.26, "RPBE": 0.31}, {"member": "with its top layer of Ge, at the two atoms of one dimer (bare Ge and bare Ge)", "r²SCAN+rVV10": 0.5, "HSE06-D3(BJ)": 0.58, "rev-vdW-DF2": 0.61, "RPBE": 0.73}, {"member": "with its top three layers of Ge, at the two atoms of one dimer (bare Ge and bare Ge)", "r²SCAN+rVV10": 0.54, "HSE06-D3(BJ)": 0.59, "rev-vdW-DF2": 0.63, "RPBE": 0.85}, {"member": "with its top two layers of Ge, at the two atoms of one dimer (bare Ge and bare Ge)", "r²SCAN+rVV10": 0.54, "HSE06-D3(BJ)": 0.59, "rev-vdW-DF2": 0.63, "RPBE": 0.84}], "agreement": {"margin": 0.03, "all methods but RPBE": {"on_each_member's_sign": {"agree": 4, "disagree": 0}, "on_each_pair's_order": {"agree": 3, "disagree": 0, "too_close_to_tell": 3}}, "all methods": {"on_each_member's_sign": {"agree": 4, "disagree": 0}, "on_each_pair's_order": {"agree": 3, "disagree": 0, "too_close_to_tell": 3}}, "HSE06-D3(BJ) against r²SCAN+rVV10": {"on_each_member's_sign": {"agree": 4, "disagree": 0}, "on_each_pair's_order": {"agree": 3, "disagree": 0, "too_close_to_tell": 3}, "mean_difference": 0.06, "mean_absolute_difference_as_percent_of_the_mean_size": 13.7, "mean_absolute_difference_in_changes_between_members_as_percent_of_their_mean_size": 8.7}, "rev-vdW-DF2 against r²SCAN+rVV10": {"on_each_member's_sign": {"agree": 4, "disagree": 0}, "on_each_pair's_order": {"agree": 3, "disagree": 0, "too_close_to_tell": 3}, "mean_difference": 0.095, "mean_absolute_difference_as_percent_of_the_mean_size": 21.7, "mean_absolute_difference_in_changes_between_members_as_percent_of_their_mean_size": 5.2}, "RPBE against r²SCAN+rVV10": {"on_each_member's_sign": {"agree": 4, "disagree": 0}, "on_each_pair's_order": {"agree": 5, "disagree": 0, "too_close_to_tell": 1}, "mean_difference": 0.245, "mean_absolute_difference_as_percent_of_the_mean_size": 56.0, "mean_absolute_difference_in_changes_between_members_as_percent_of_their_mean_size": 50.4}}}, {"quantity": "the saddle's energy from the gas, in eV", "methods_and_checks": ["Plane-wave PAW DFT on slabs in the DFT code, with no zero-point terms. A learned potential proposed the structures, r²SCAN+rVV10 converged them, and any other method is a single point on those. This sort of step missed our check against measurements. Against 3 measured activation energies of hydrides' and HCl's sticking on Si(001) and Ge(001), with zero-point terms added and the lowest of our mechanisms for each, r²SCAN+rVV10 was off by 0.33 eV on average (98% of their mean size), and too low in each. On the same structures the error was 0.26 eV (77%) in HSE06-D3(BJ), 0.21 eV (62%) in rev-vdW-DF2, 0.19 eV (57%) in RPBE. An apparent activation energy of sticking is only a rough measure of the saddle's energy from the gas. RPBE has no dispersion term, so can put a state that dispersion binds, as it does a large adsorbed molecule, far too high. The methods' agreement is therefore also counted without it."], "members": [{"member": "the crystal's own, at the two atoms of one dimer (bare Si and bare Si)", "r²SCAN+rVV10": -0.46, "HSE06-D3(BJ)": -0.6, "rev-vdW-DF2": -0.35, "RPBE": 0.31}, {"member": "with its top layer of Ge, at the two atoms of one dimer (bare Ge and bare Ge)", "r²SCAN+rVV10": -0.07, "HSE06-D3(BJ)": -0.16, "rev-vdW-DF2": 0.09, "RPBE": 0.73}, {"member": "with its top three layers of Ge, at the two atoms of one dimer (bare Ge and bare Ge)", "r²SCAN+rVV10": -0.01, "HSE06-D3(BJ)": -0.15, "rev-vdW-DF2": 0.17, "RPBE": 0.85}, {"member": "with its top two layers of Ge, at the two atoms of one dimer (bare Ge and bare Ge)", "r²SCAN+rVV10": -0.01, "HSE06-D3(BJ)": -0.15, "rev-vdW-DF2": 0.15, "RPBE": 0.84}], "agreement": {"margin": 0.03, "all methods but RPBE": {"on_each_member's_sign": {"agree": 1, "disagree": 3}, "on_each_pair's_order": {"agree": 3, "disagree": 0, "too_close_to_tell": 3}}, "all methods": {"on_each_member's_sign": {"agree": 0, "disagree": 4}, "on_each_pair's_order": {"agree": 3, "disagree": 0, "too_close_to_tell": 3}}, "HSE06-D3(BJ) against r²SCAN+rVV10": {"on_each_member's_sign": {"agree": 2, "disagree": 0, "too_close_to_tell": 2}, "on_each_pair's_order": {"agree": 3, "disagree": 0, "too_close_to_tell": 3}, "mean_difference": -0.127, "mean_absolute_difference_as_percent_of_the_mean_size": 92.7, "mean_absolute_difference_in_changes_between_members_as_percent_of_their_mean_size": 10.6}, "rev-vdW-DF2 against r²SCAN+rVV10": {"on_each_member's_sign": {"agree": 1, "disagree": 1, "too_close_to_tell": 2}, "on_each_pair's_order": {"agree": 5, "disagree": 0, "too_close_to_tell": 1}, "mean_difference": 0.153, "mean_absolute_difference_as_percent_of_the_mean_size": 110.9, "mean_absolute_difference_in_changes_between_members_as_percent_of_their_mean_size": 14.9}, "RPBE against r²SCAN+rVV10": {"on_each_member's_sign": {"agree": 0, "disagree": 2, "too_close_to_tell": 2}, "on_each_pair's_order": {"agree": 5, "disagree": 0, "too_close_to_tell": 1}, "mean_difference": 0.82, "mean_absolute_difference_as_percent_of_the_mean_size": 596.4, "mean_absolute_difference_in_changes_between_members_as_percent_of_their_mean_size": 22.7}}}, {"quantity": "the adsorption energy, in eV", "methods_and_checks": ["Plane-wave PAW DFT on slabs in the DFT code, with no zero-point terms. A learned potential proposed the structures, r²SCAN+rVV10 converged them, and any other method is a single point on those. This sort of step missed our check against measurements. Against 3 measured activation energies of hydrides' and HCl's sticking on Si(001) and Ge(001), with zero-point terms added and the lowest of our mechanisms for each, r²SCAN+rVV10 was off by 0.33 eV on average (98% of their mean size), and too low in each. On the same structures the error was 0.26 eV (77%) in HSE06-D3(BJ), 0.21 eV (62%) in rev-vdW-DF2, 0.19 eV (57%) in RPBE. An apparent activation energy of sticking is only a rough measure of the saddle's energy from the gas. RPBE has no dispersion term, so can put a state that dispersion binds, as it does a large adsorbed molecule, far too high. The methods' agreement is therefore also counted without it."], "members": [{"member": "the crystal's own, at the two atoms of one dimer (bare Si and bare Si)", "r²SCAN+rVV10": -0.63, "HSE06-D3(BJ)": -0.83, "rev-vdW-DF2": -0.61, "RPBE": 0.14}, {"member": "with its top layer of Ge, at the two atoms of one dimer (bare Ge and bare Ge)", "r²SCAN+rVV10": -0.57, "HSE06-D3(BJ)": -0.75, "rev-vdW-DF2": -0.52, "RPBE": 0.2}, {"member": "with its top three layers of Ge, at the two atoms of one dimer (bare Ge and bare Ge)", "r²SCAN+rVV10": -0.55, "HSE06-D3(BJ)": -0.74, "rev-vdW-DF2": -0.46, "RPBE": 0.23}, {"member": "with its top two layers of Ge, at the two atoms of one dimer (bare Ge and bare Ge)", "r²SCAN+rVV10": -0.56, "HSE06-D3(BJ)": -0.74, "rev-vdW-DF2": -0.47, "RPBE": 0.23}], "agreement": {"margin": 0.03, "all methods but RPBE": {"on_each_member's_sign": {"agree": 4, "disagree": 0}, "on_each_pair's_order": {"agree": 3, "disagree": 0, "too_close_to_tell": 3}}, "all methods": {"on_each_member's_sign": {"agree": 0, "disagree": 4}, "on_each_pair's_order": {"agree": 3, "disagree": 0, "too_close_to_tell": 3}}, "HSE06-D3(BJ) against r²SCAN+rVV10": {"on_each_member's_sign": {"agree": 4, "disagree": 0}, "on_each_pair's_order": {"agree": 3, "disagree": 0, "too_close_to_tell": 3}, "mean_difference": -0.187, "mean_absolute_difference_as_percent_of_the_mean_size": 32.5, "mean_absolute_difference_in_changes_between_members_as_percent_of_their_mean_size": 28.0}, "rev-vdW-DF2 against r²SCAN+rVV10": {"on_each_member's_sign": {"agree": 4, "disagree": 0}, "on_each_pair's_order": {"agree": 3, "disagree": 0, "too_close_to_tell": 3}, "mean_difference": 0.0625, "mean_absolute_difference_as_percent_of_the_mean_size": 10.8, "mean_absolute_difference_in_changes_between_members_as_percent_of_their_mean_size": 100.0}, "RPBE against r²SCAN+rVV10": {"on_each_member's_sign": {"agree": 0, "disagree": 4}, "on_each_pair's_order": {"agree": 3, "disagree": 0, "too_close_to_tell": 3}, "mean_difference": 0.778, "mean_absolute_difference_as_percent_of_the_mean_size": 134.6, "mean_absolute_difference_in_changes_between_members_as_percent_of_their_mean_size": 28.0}}}, {"quantity": "the reaction energy, in eV", "methods_and_checks": ["Plane-wave PAW DFT on slabs in the DFT code, with no zero-point terms. A learned potential proposed the structures, r²SCAN+rVV10 converged them, and any other method is a single point on those. This sort of step missed our check against measurements. Against 3 measured activation energies of hydrides' and HCl's sticking on Si(001) and Ge(001), with zero-point terms added and the lowest of our mechanisms for each, r²SCAN+rVV10 was off by 0.33 eV on average (98% of their mean size), and too low in each. On the same structures the error was 0.26 eV (77%) in HSE06-D3(BJ), 0.21 eV (62%) in rev-vdW-DF2, 0.19 eV (57%) in RPBE. An apparent activation energy of sticking is only a rough measure of the saddle's energy from the gas. RPBE has no dispersion term, so can put a state that dispersion binds, as it does a large adsorbed molecule, far too high. The methods' agreement is therefore also counted without it."], "members": [{"member": "the crystal's own, at the two atoms of one dimer (bare Si and bare Si)", "r²SCAN+rVV10": -2.54, "HSE06-D3(BJ)": -2.69, "rev-vdW-DF2": -2.3, "RPBE": -1.59}, {"member": "with its top layer of Ge, at the two atoms of one dimer (bare Ge and bare Ge)", "r²SCAN+rVV10": -1.84, "HSE06-D3(BJ)": -2.01, "rev-vdW-DF2": -1.51, "RPBE": -0.78}, {"member": "with its top three layers of Ge, at the two atoms of one dimer (bare Ge and bare Ge)", "r²SCAN+rVV10": -1.76, "HSE06-D3(BJ)": -1.93, "rev-vdW-DF2": -1.35, "RPBE": -0.64}, {"member": "with its top two layers of Ge, at the two atoms of one dimer (bare Ge and bare Ge)", "r²SCAN+rVV10": -1.78, "HSE06-D3(BJ)": -1.94, "rev-vdW-DF2": -1.38, "RPBE": -0.66}], "agreement": {"margin": 0.03, "all methods but RPBE": {"on_each_member's_sign": {"agree": 4, "disagree": 0}, "on_each_pair's_order": {"agree": 5, "disagree": 0, "too_close_to_tell": 1}}, "all methods": {"on_each_member's_sign": {"agree": 4, "disagree": 0}, "on_each_pair's_order": {"agree": 5, "disagree": 0, "too_close_to_tell": 1}}, "HSE06-D3(BJ) against r²SCAN+rVV10": {"on_each_member's_sign": {"agree": 4, "disagree": 0}, "on_each_pair's_order": {"agree": 5, "disagree": 0, "too_close_to_tell": 1}, "mean_difference": -0.162, "mean_absolute_difference_as_percent_of_the_mean_size": 8.2, "mean_absolute_difference_in_changes_between_members_as_percent_of_their_mean_size": 2.9}, "rev-vdW-DF2 against r²SCAN+rVV10": {"on_each_member's_sign": {"agree": 4, "disagree": 0}, "on_each_pair's_order": {"agree": 5, "disagree": 0, "too_close_to_tell": 1}, "mean_difference": 0.345, "mean_absolute_difference_as_percent_of_the_mean_size": 17.4, "mean_absolute_difference_in_changes_between_members_as_percent_of_their_mean_size": 24.2}, "RPBE against r²SCAN+rVV10": {"on_each_member's_sign": {"agree": 4, "disagree": 0}, "on_each_pair's_order": {"agree": 5, "disagree": 0, "too_close_to_tell": 1}, "mean_difference": 1.06, "mean_absolute_difference_as_percent_of_the_mean_size": 53.7, "mean_absolute_difference_in_changes_between_members_as_percent_of_their_mean_size": 23.8}}}]}